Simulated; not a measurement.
{"property": "adsorption energy beyond DFT", "adsorbate": "CO", "adsorbate_name": "carbon monoxide", "adsorbate_formula": "CO", "surface": "TiN(111), with a full layer of NH in the places of the next N", "series": ["Adsorption of light diatomic gases on TiN(111), with a full layer of NH in the places of the next N, changing the molecule", "Adsorption of CO on NHx-ended nitrides, changing the nitride", "Adsorption of CO on TiN(111), changing how the surface is ended"], "definition": "The energy of the slab with one adsorbate, less those of the relaxed clean slab and the free adsorbate, so that a negative one means binding. It has no zero-point, thermal or spin–orbit term.", "slab": "The slab was cut from the bulk crystal, with 7 atomic layers, of which 4 are Ti. The lowest 3 are held at the bulk's places. A held layer of O covers its back. Its cell has 48 Ti, 48 N, 12 H and 12 O, and one adsorbate on one side, which is 1.08 per nm².", "structures": "A value beyond DFT is from single points on r²SCAN+rVV10's lattice and structures, and not at its own minimum. The structure with the adsorbate is the lowest found in which it stays whole, from poses that learned potentials proposed. Its C is bonded to 1 N of the surface. Within the slab 1 N–H bond opened and 1 N–H bond formed.", "methods": {"RPA": "Exact exchange and the RPA's correlation on PBEsol's orbitals, with PAW, cutoffs of 570 eV for the orbitals and 200 eV for the response, and the DFT code's own corrections for that cutoff and for the mesh. It takes the whole slab, without spin, in a cell 24 Å high, with a shifted 2×2 mesh, and the free adsorbate in a box. The slab has Fermi–Dirac smearing of 0.1 eV.", "the functionals": "Plane-wave PAW DFT, with a dipole correction and Gaussian smearing of 0.2 eV, extrapolated to none. r²SCAN+rVV10 relaxed the slabs at a cutoff of 570 eV with a shifted 2×2 mesh, and their energies are single points with a shifted 3×3 mesh. rev-vdW-DF2, vdW-DF2 and RPBE each relaxed the lowest structure and its references again, with no search of its own (so a looser form may be lower in it) and with the slab scaled to its own lattice, at 510 eV (570 for vdW-DF2). The free adsorbate is in a box, at Γ with 0.01 eV of smearing. The DFT code's cutoffs are the middle of a smooth edge, and its single points have its search for lower electronic states. The slab's runs have no spin."}, "known_errors": {"beyond DFT": "This sort of face and adsorbate is unchecked against measurements. In tests of convergence alone, a finer mesh or a higher response cutoff moved the RPA by 0.01 eV (1%) on average.", "the functionals": "This sort of face wasn't checked against measurements. On others r²SCAN+rVV10 mostly bound small adsorbates too strongly, with mean errors of 23% for atoms, radicals and CO on bare metals, 31% for other molecules there and 41% on bare conducting compounds. Against the RPA on its own structures, on Cu, Ru, Mo and TiN, r²SCAN+rVV10 bound molecules more strongly by 0.42 eV on average (44%, in 38 cases), and atoms and radicals by 0.45 eV (12%, in 17). rev-vdW-DF2 did so by 21% and 13%. In 70 random cases, two searches that were at least as thorough as this one differed by over 0.05 eV in five (by up to 1.2 eV, or about 50%), and in a sixth only one of them found a minimum with the molecule whole. So a lower structure is missed in a few per cent or more. In 25 cases, 1.3 to 2 times the area moved the energy by 0.02 eV on average (1%), and 0.19 at most. On ten metallic faces two more held layers moved CO's and O's energies by 0.06 eV on average (2%), and by 0.13 at most."}, "notes": ["The full, ordered layer is an idealised ending."], "adsorption_energy_eV": {"RPA": -0.22, "r²SCAN+rVV10": -0.57, "rev-vdW-DF2": -0.68, "vdW-DF2": -0.11, "RPBE": -0.24}, "agreement": "All the methods agree on the sign.", "structure": {"about": "In Å, from the slab's nearest atom, with z along the outward normal.", "cell_ang": [[10.347, 0.0, 0.0], [-5.174, 8.961, 0.0], [0.0, 0.0, 27.0]], "adsorbate": ["C 0.25 -0.10 1.18", "O 0.51 -0.20 2.32"], "nearest_atoms_of_the_slab": ["N 0.00 0.00 0.00", "H 2.59 -1.54 0.88", "H 2.59 1.52 0.88", "H 0.03 -3.01 0.87", "Ti 0.92 -1.56 -1.28", "H -1.91 1.89 0.68", "N 2.59 -1.49 -0.14", "Ti 0.91 1.57 -1.27", "N 2.58 1.50 -0.14", "H -2.57 -1.50 0.87", "N 0.02 -2.98 -0.14", "Ti -1.76 -0.04 -1.29", "H 0.09 3.06 0.87", "N -0.01 2.98 -0.14", "N -2.55 1.40 0.06", "N -2.57 -1.50 -0.14", "H -3.24 0.99 0.68"]}, "run_times": ["the RPA on PBEsol's orbitals, in the DFT code, 2 runs (120 to 122 atoms): 162 to 164 s each on one H200.", "the RPA on PBEsol's orbitals, for the free adsorbate, in the DFT code (2 atoms): 14 s on one H200."]}